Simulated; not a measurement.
{"formula": "Ba2MgIn", "space_group": "Imm2", "property": "electric field gradients and quadrupole couplings", "method": {"name": "r²SCAN", "program": "dft", "known_error": "These runs use the DFT code's usual PAW data, as the ground state did."}, "notes": ["The gradients are for atoms at rest. Vzz is the tensor's principal value of largest size. A coupling is the size of eQVzz/h, for the isotope's tabulated quadrupole moment Q (Stone, IAEA, INDC(NDS)-0833, 2021). A site's number counts its element's sites in the structure's order.", "Spin–orbit coupling is left out, which can move the gradients at and beside In. In our tests it moved some heavy elements' by next to nothing, and Bi's in Bi₂Se₃ by over half.", "The gradients are those of the magnetic state, whose order, uneven filling of the orbitals or slight distortion can give a site a gradient or an asymmetry that the structure's symmetry forbids. Where it makes a site's atoms differ, the largest is given. An NQR line leaves out the hyperfine field of that order, which would split it."], "caution": "Some of these results are doubtful; see the notes after them.", "structure": {"cell": {"a": 4.181, "b": 6.03, "c": 12.359}, "sites": [["Ba", "2a", 0, 0, 0], ["Ba", "2b", 0, 0.5, 0.1908], ["Mg", "2a", 0, 0, 0.415], ["In", "2b", 0, 0.5, 0.7469]], "relaxed_in": "r²SCAN", "starting_structure": "a calculated one from the Alexandria database"}, "values": {"sites": {"Ba1": {"Vzz_1e21_V_per_m2": 2.51, "asymmetry": 0.29, "isotope": "137Ba", "quadrupole_coupling_size_MHz": 14.3, "highest_NQR_line_MHz": 7.27}, "Ba2": {"Vzz_1e21_V_per_m2": 5.39, "asymmetry": 0.4, "isotope": "137Ba", "quadrupole_coupling_size_MHz": 30.7, "highest_NQR_line_MHz": 15.8}, "Mg": {"Vzz_1e21_V_per_m2": -0.92, "asymmetry": 0.91, "isotope": "25Mg", "quadrupole_coupling_size_MHz": 4.42, "highest_NQR_line_MHz": 1.19}, "In": {"Vzz_1e21_V_per_m2": 5.67, "asymmetry": 0.09, "Vzz_axis": "along a", "isotope": "115In", "quadrupole_coupling_size_MHz": 106, "highest_NQR_line_MHz": 17.6}}}, "ground_state": {"method": "r²SCAN", "program": "dft", "energy_above_hull_meV_per_atom": 73, "magnetic_order": "ferrimagnetic"}, "notes_on_the_results": {"notes": ["At In, a coarser mesh of k-points changes the gradient by 5%.", "By Löwdin's projections in the DFT code, In's p orbital along the axis of Vzz holds 0.77 electrons, and the two across it 0.91 each on average. These counts move charge from anions to cations, so they compare only between sites with like neighbours, and to about 0.03 electron. In our tests an imbalance of under 0.2 electron followed the gradient poorly.", "At Ba1, Ba2 and Mg, a coarser mesh of k-points may change the gradient by up to a quarter, or by 0.04 × 10²¹ V/m² where it is small.", "Where the asymmetry is near 1, Vzz's sign and axis say little.", "The remaining notes are on the crystal's structure and ground state.", "The crystal lies 73 meV per atom above another structure of this formula, one from Alexandria in space group Cmcm.", "DFT often gives a metal weak moments that the real one lacks, so this one's may not be real."]}, "run_times": {"this_property": ["r²SCAN single point with electric field gradients (4 atoms, 6,561 k-points, spin-polarised): 3.5 min on 16 vCPUs (Intel Xeon).", "r²SCAN single point with electric field gradients on a coarser k-mesh as a check (4 atoms, 2,560 k-points, spin-polarised): 3.6 min on 4 vCPUs (Intel Xeon).", "r²SCAN single point, 2 runs (4 atoms, 1,536 k-points, spin-polarised): 1.7 to 2.0 min each on 16 vCPUs (Intel Xeon).", "Together these used 2.1 vCPU-hours."]}}